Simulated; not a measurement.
{"material": "amorphous Al₅₅B₄₅ oxynitride with 10% N", "family": "silicate glasses and oxynitrides", "design": {"base": "Al", "second": "B", "second_percent": 45, "third": null, "third_percent": 0, "fourth": null, "fourth_percent": 0, "nitrogen": 10}, "nominal_atomic_percent": {"Al": 22.65, "B": 18.53, "N": 5.88, "O": 52.94}, "method": "One cell of this glass, which learned potentials quenched from the melt and DFT then relaxed. One cell's values scatter about the glass's. Springs kept the hot anions from pairing. So fast a quench leaves more disorder than a real glass has, and the composition may really crystallise or unmix. VASP then calculated the cells in r²SCAN+rVV10 at one k-point, without spin. A cell counts as relaxed if no force is over 0.15 eV/Å. A learned potential proposes how the ions follow a strain or a field, and directions in which it slides are pinned. That can leave one cell's modulus a fifth too high. The moduli are Voigt's averages, an upper bound. Neighbours are counted within 1.32 times the cation's usual distance to its three nearest anions, and their means are over the cations. The mean bond length averages each kind of bond's median. The formation energy is from the elements' crystals and molecules, whose runs had their own cutoff and k-meshes, with no correction. The electrons' responses are plain r²SCAN's. The spectrum is of independent electrons on a finer mesh, with the empty bands raised by HSE06's shift. Tauc's line is fitted where α is 30,000 to 200,000 per cm, and no gap is given where it ends well below the cells' lowest transitions. The index is at 633 nm, from ε∞ in a finite field, with that spectrum's dispersion.", "check_against_measurements": {"summary": "Against measurements on dense films and bulk glasses of oxides and oxynitrides, this method's mean error, and its root-mean-square error in a change, were: density 1% low and 5% (45 cases); Young's modulus 18% low and 21% (29 cases); index 1% high and 3% (34 cases); dielectric constant κ 3% low and 37% (76 cases); Tauc gap 13% low and 23% (31 cases, and 1 with no value). Over amorphous materials of all sorts, they were 1% high and 2% for 50 bond lengths, and 1% high and 13% for 53 coordination numbers. No formation energy or thermal conductivity was compared.", "properties": {"density": {"bar": "met", "least_change_taken_as_resolved": "12%"}, "Young's modulus": {"bar": "missed, with an error in a change of 21% (23% among films), against a bar of 11% and 64% for predicting no change", "least_change_taken_as_resolved": "26%"}, "refractive index": {"bar": "missed, with an error in a change of 4.1% among films, against a bar of 3.5% and 19% for predicting no change", "least_change_taken_as_resolved": "7%"}, "dielectric constant κ": {"bar": "missed, with an error in a change of 37% (45% among films), against a bar of 15% and 90% for predicting no change", "least_change_taken_as_resolved": "57%"}, "Tauc gap": {"bar": "missed, with an error in a change of 23%, against a bar of 9% and 39% for predicting no change", "least_change_taken_as_resolved": "26%"}, "mean bond length": {"bar": "missed, with an error in a change of 2.7% among films, against a bar of 2% and 22% for predicting no change", "least_change_taken_as_resolved": "4%"}, "mean coordination number": {"bar": "missed, with an error in a change of 13% (15% among films), against a bar of 10% and 69% for predicting no change", "least_change_taken_as_resolved": "17%"}}}, "atoms_in_the_cell": {"Al": 23, "B": 19, "N": 6, "O": 54}, "density_g_per_cm3": 2.593, "youngs_modulus_gpa": 99.375, "mean_coordination": 3.857, "mean_bond_length_angstrom": 1.675, "formation_energy_ev_per_atom": -2.676, "static_dielectric_constant": 6.611, "refractive_index": 1.631, "tauc_gap_ev": 5.29, "bulk_modulus_gpa": 72.608, "shear_modulus_gpa": 39.066, "electronic_dielectric_constant": 2.619, "hse06_gap_between_levels_at_gamma_ev": 5.034, "failures": [], "structure_from_the_learned_potential": {"cubic_cell_side_angstrom": 10.46, "positions_angstrom": {"Al": [[8.002, 3.648, 10.038], [5.903, 5.722, 9.434], [8.414, 0.872, 10.333], [5.901, 9.054, 0.106], [0.437, 10.415, 1.873], [1.528, 7.934, 5.053], [3.482, 7.913, 9.893], [9.489, 2.08, 7.624], [5.624, 8.249, 7.762], [7.683, 5.608, 1.307], [8.659, 3.088, 2.1], [5.538, 1.713, 0.032], [8.676, 8.558, 0.803], [1.89, 0.385, 4.518], [9.262, 1.261, 4.219], [6.739, 0.856, 8.228], [3.272, 1.761, 2.053], [3.862, 10.437, 8.222], [4.961, 2.902, 7.444], [7.882, 9.032, 6.255], [8.39, 7.118, 8.832], [4.631, 6.647, 1.856], [9.771, 6.76, 6.346]], "B": [[4.653, 0.067, 3.976], [2.022, 6.632, 2.721], [2.736, 1.521, 9.838], [6.894, 7.994, 2.371], [6.443, 1.364, 2.924], [9.941, 4.669, 8.399], [4.326, 9.177, 5.833], [3.946, 5.38, 8.277], [0.813, 2.654, 2.455], [0.779, 8.168, 0.042], [1.984, 5.376, 6.471], [9.896, 9.432, 4.599], [7.555, 2.699, 5.993], [0.26, 5.096, 2.257], [2.399, 2.963, 5.805], [2.679, 4.395, 2.213], [1.201, 3.045, 8.813], [6.445, 7.104, 4.467], [7.544, 5.113, 5.234]], "N": [[1.45, 1.495, 1.958], [0.119, 10.369, 3.739], [5.016, 4.45, 8.354], [4.687, 9.06, 9.096], [3.057, 5.795, 2.168], [1.239, 4.035, 2.288]], "O": [[4.96, 1.389, 8.509], [7.49, 8.288, 9.995], [3.487, 0.63, 3.468], [9.366, 4.848, 2.012], [6.628, 6.85, 8.199], [5.904, 7.329, 3.127], [8.81, 10.107, 5.19], [5.865, 0.708, 3.976], [1.73, 4.216, 5.828], [4.129, 10.332, 6.525], [9.057, 2.416, 0.441], [7.254, 3.755, 5.24], [0.693, 2.147, 7.945], [8.957, 3.654, 8.366], [8.847, 2.113, 5.915], [1.714, 1.984, 5.155], [2.344, 7.598, 3.596], [6.748, 2.588, 9.548], [8.737, 5.628, 5.506], [0.668, 6.377, 2.472], [3.78, 1.439, 0.351], [2.218, 2.777, 9.68], [8.058, 7.282, 2.045], [7.279, 3.895, 1.368], [4.568, 7.961, 6.403], [5.926, 6.008, 0.82], [2.44, 0.456, 9.099], [1.781, 7.777, 9.702], [9.637, 5.926, 8.013], [1.952, 9.483, 5.575], [1.144, 6.495, 6.108], [6.634, 2.172, 6.855], [7.914, 5.481, 9.936], [9.899, 7.756, 10.254], [4.131, 6.369, 9.279], [10.161, 8.129, 4.925], [6.764, 9.176, 1.787], [9.238, 10.249, 1.001], [2.916, 5.584, 7.408], [8.574, 0.891, 8.534], [4.419, 8.157, 0.959], [8.901, 8.044, 7.275], [6.43, 5.802, 4.798], [10.012, 2.539, 3.146], [5.736, 1.619, 1.813], [3.621, 2.813, 6.365], [6.716, 9.71, 7.351], [6.654, 0.268, 10.152], [1.024, 8.974, 1.124], [4.567, 9.285, 4.479], [7.104, 8.093, 5.022], [3.617, 3.428, 2.303], [0.714, 4.348, 8.857], [7.795, 1.719, 3.114]]}}, "structure_relaxed_by_dft": {"cubic_cell_side_angstrom": 10.434, "positions_angstrom": {"Al": [[7.98, 3.643, 10.008], [5.903, 5.711, 9.409], [8.404, 0.864, 10.307], [5.881, 9.044, 0.116], [0.453, 10.378, 1.858], [1.52, 7.9, 5.046], [3.478, 7.894, 9.867], [9.472, 2.069, 7.601], [5.616, 8.222, 7.746], [7.676, 5.595, 1.309], [8.637, 3.079, 2.098], [5.531, 1.713, 0.049], [8.658, 8.53, 0.813], [1.885, 0.374, 4.511], [9.256, 1.262, 4.208], [6.716, 0.856, 8.214], [3.291, 1.752, 2.05], [3.838, 10.416, 8.185], [4.948, 2.889, 7.42], [7.862, 9.031, 6.231], [8.387, 7.123, 8.812], [4.631, 6.63, 1.853], [9.732, 6.749, 6.312]], "B": [[4.641, 0.068, 3.978], [2.022, 6.622, 2.702], [2.727, 1.514, 9.823], [6.881, 7.982, 2.393], [6.423, 1.37, 2.943], [9.91, 4.667, 8.376], [4.314, 9.132, 5.805], [3.945, 5.365, 8.259], [0.824, 2.644, 2.424], [0.768, 8.126, 0.018], [1.963, 5.36, 6.477], [9.878, 9.402, 4.577], [7.533, 2.69, 5.964], [0.257, 5.086, 2.245], [2.367, 2.942, 5.81], [2.678, 4.392, 2.184], [1.209, 3.058, 8.795], [6.405, 7.096, 4.482], [7.502, 5.102, 5.229]], "N": [[1.461, 1.486, 1.92], [0.131, 10.329, 3.713], [5.016, 4.441, 8.327], [4.672, 9.049, 9.07], [3.053, 5.79, 2.137], [1.239, 4.03, 2.264]], "O": [[4.941, 1.383, 8.478], [7.466, 8.272, 9.983], [3.472, 0.635, 3.474], [9.335, 4.835, 2.008], [6.631, 6.835, 8.176], [5.888, 7.286, 3.126], [8.802, 10.094, 5.178], [5.848, 0.724, 4.006], [1.684, 4.189, 5.858], [4.116, 10.292, 6.493], [9.037, 2.412, 0.436], [7.219, 3.741, 5.206], [0.703, 2.161, 7.921], [8.933, 3.641, 8.343], [8.835, 2.116, 5.892], [1.688, 1.966, 5.147], [2.344, 7.578, 3.592], [6.729, 2.579, 9.521], [8.707, 5.613, 5.464], [0.664, 6.371, 2.449], [3.784, 1.419, 0.346], [2.231, 2.784, 9.66], [8.049, 7.267, 2.056], [7.252, 3.881, 1.365], [4.567, 7.919, 6.382], [5.926, 6.0, 0.814], [2.422, 0.452, 9.077], [1.778, 7.743, 9.655], [9.6, 5.917, 7.973], [1.933, 9.453, 5.576], [1.135, 6.476, 6.097], [6.621, 2.164, 6.836], [7.922, 5.472, 9.918], [9.858, 7.725, 10.198], [4.139, 6.362, 9.257], [10.133, 8.093, 4.9], [6.747, 9.162, 1.805], [9.222, 10.218, 1.0], [2.905, 5.578, 7.4], [8.557, 0.883, 8.513], [4.41, 8.143, 0.962], [8.884, 8.045, 7.249], [6.37, 5.805, 4.864], [9.998, 2.525, 3.125], [5.7, 1.61, 1.834], [3.595, 2.798, 6.361], [6.695, 9.691, 7.335], [6.64, 0.271, 10.135], [1.005, 8.92, 1.115], [4.555, 9.245, 4.449], [7.088, 8.101, 4.988], [3.618, 3.425, 2.28], [0.712, 4.358, 8.844], [7.775, 1.72, 3.117]]}}, "run_times": ["melt and quench on the learned potential PET-MAD-S 1.6 (with VASP's single points, to correct its pressure), 6 runs (102 atoms): 5,255 to 8,296 s each on 4 vCPUs (AMD EPYC).", "r²SCAN+rVV10 relaxation in VASP, 6 runs (102 atoms): 294 to 327 s each on 16 vCPUs (AMD EPYC).", "r²SCAN response to a field in VASP, 4 runs (102 atoms): 407 to 855 s each on 16 vCPUs (AMD EPYC, Intel Xeon).", "r²SCAN+rVV10 force constants in VASP, 4 runs (102 atoms): 487 to 730 s each on 16 vCPUs (AMD EPYC).", "r²SCAN+rVV10 elastic constants in VASP, 6 runs (102 atoms): 530 to 1,111 s each on 16 vCPUs (AMD EPYC, Intel Xeon).", "HSE06 levels in VASP, 4 runs (102 atoms): 68 to 129 s each on 16 vCPUs (AMD EPYC, Intel Xeon).", "r²SCAN optical spectrum in VASP, 4 runs (102 atoms): 299 to 766 s each on 16 vCPUs (AMD EPYC, Intel Xeon)."]}